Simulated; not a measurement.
{"formula": "HfCl3", "space_group": "P6_3/mcm", "property": "electric field gradients and quadrupole couplings", "method": {"name": "r²SCAN+rVV10", "program": "dft", "known_error": "These runs use's own PAW data, which differ from the ground state's."}, "notes": ["The gradients are for atoms at rest. Vzz is the tensor's principal value of largest size. A coupling is the size of eQVzz/h, for the isotope's tabulated quadrupole moment Q (Stone, IAEA, INDC(NDS)-0833, 2021).", "Spin–orbit coupling is left out, which can move the gradients at and beside Hf. In our tests it moved some heavy elements' by next to nothing, and Bi's in Bi₂Se₃ by over half."], "caution": "Some of these results are doubtful; see the notes after them.", "values": {"sites": {"Hf": {"Vzz_1e21_V_per_m2": -29.7, "asymmetry": 0.0, "isotope": "177Hf", "quadrupole_coupling_size_MHz": 2423, "highest_NQR_line_MHz": 519}, "Cl": {"Vzz_1e21_V_per_m2": -5.08, "asymmetry": 0.43, "Vzz_axis": "at right angles to c", "isotope": "35Cl", "quadrupole_coupling_size_MHz": 10.0, "highest_NQR_line_MHz": 5.17}}}, "structure": {"cell": {"a": 6.324, "c": 5.927}, "sites": [["Hf", "2b", 0, 0, 0], ["Cl", "6g", 0.3219, 0, 0.25]], "relaxed_in": "r²SCAN+rVV10", "starting_structure": "a calculated one from the Alexandria database"}, "ground_state": {"method": "r²SCAN+rVV10", "program": "dft", "energy_above_hull_meV_per_atom": 38, "magnetic_order": "none"}, "notes_on_the_results": {"notes": ["By Löwdin's projections in the DFT code, Cl's p orbital along the axis of Vzz holds 1.84 electrons, and the two across it 1.76 each on average. These counts move charge from anions to cations, so they compare only between sites with like neighbours, and to about 0.03 electron. In our tests an imbalance of under 0.2 electron followed the gradient poorly.", "At Hf, a coarser mesh of k-points may change the gradient by up to a quarter, or by 0.04 × 10²¹ V/m² where it is small.", "The remaining notes are on the crystal's structure and ground state.", "The ground state's bands, in r²SCAN+rVV10, touch or overlap only slightly, and that functional can close a real gap."]}, "run_times": {"this_property": ["r²SCAN+rVV10 single point with electric field gradients (8 atoms, 2,366 k-points): 36 s on 4 vCPUs (Intel Xeon).", "r²SCAN+rVV10 single point with electric field gradients on a coarser k-mesh as a check (8 atoms, 1,100 k-points): 30 s on 4 vCPUs (Intel Xeon).", "r²SCAN+rVV10 single point (8 atoms, 576 k-points): 32 s on 4 vCPUs (Intel Xeon).", "Together these used 6.5 vCPU-minutes."]}}